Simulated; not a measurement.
{"formula": "Sr2CoRu3Si4", "space_group": "P-4m2", "property": "Bader charges", "method": {"name": "r²SCAN, with Bader's analysis of the density", "program": "our DFT code", "known_error": "In our tests on over 100 crystals, our DFT code's and VASP's mean charges of an element differed by 0.01 e in the median, and by about 0.3 e at most, in perchlorates, where our DFT code's match a calculation with all the electrons."}, "notes": ["Sites are numbered by element in the order of the structure's list, and are given only where an element's atoms differ by 0.05 e or more.", "A Bader charge is not an oxidation state: in a salt it's usually smaller, and in an alloy it also counts how the atoms share the space.", "Our own script averages the atoms' charges, and gives any maximum of the density on a bond between two like atoms of a non-metal or metalloid to those atoms.", "Electrons between the atoms, as in an electride, count as an atom's unless the density has a maximum there.", "The remaining notes are on the crystal's structure and ground state.", "r²SCAN puts the magnetic metals Cr, Fe and Co too low in energy beside many of their compounds, so one that has been made can seem unstable, most of all where that element is among its competing phases."], "structure": {"cell": {"a": 4.159, "c": 10.339}, "sites": [["Sr", "2g", 0, 0.5, 0.2485], ["Co", "1a", 0, 0, 0], ["Ru", "1b", 0.5, 0.5, 0], ["Ru", "1c", 0.5, 0.5, 0.5], ["Ru", "1d", 0, 0, 0.5], ["Si", "2g", 0, 0.5, 0.605], ["Si", "2g", 0, 0.5, 0.8971]], "relaxed_in": "r²SCAN", "starting_structure": "a calculated one, made by putting other elements into a structure from the Materials Project or the Crystallography Open Database and relaxing it with the learned potential PET-OMat"}, "values": {"mean_charges_e": {"Sr": 1.39, "Co": -0.37, "Ru": -1.1, "Si": 0.22}, "charges_of_unlike_sites_e": {"Ru1": -1.2, "Ru2": -1.06, "Ru3": -1.05, "Si1": 0.36, "Si2": 0.09}, "mean_basin_volumes_Å3": {"Sr": 17.4, "Co": 15.1, "Ru": 20.7, "Si": 16.7}}, "ground_state": {"method": "r²SCAN", "program": "our DFT code", "energy_above_hull_meV_per_atom": 34, "magnetic_order": "none"}, "run_times": {"this_property": ["Our DFT code, r²SCAN single point with Bader charges (10 atoms, 486 k-points): 50 s on 4 vCPUs (AMD EPYC)."]}}